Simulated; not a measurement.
{"formula": "Ba3MgAg2", "space_group": "P4/mmm", "property": "relaxed structure and formation energy", "method": {"name": "r²SCAN", "program": "dft", "known_error": "On alloys and other crystals with few anions or none in our tests, it missed measured formation enthalpies by 0.05 eV per atom and volumes by 1.5% on average. Its competing phases and elements may have used any of our builds. Put on one zero, their energies agreed within 0.13 meV per atom in nine of ten, but about one magnetic run in fifty ended in another state."}, "notes": ["A learned potential took the relaxation's first steps, and DFT finished it. No distortion of lower symmetry was looked for, except any that an order of spins or orbitals brings, so the crystal may be unstable against one.", "The hull is built from a list of measured and predicted phases of these elements, in the same method. Most of those were relaxed by a learned potential and then loosely by DFT, which in a few left the potential's cell as it was.", "In our tests the cohesive energies of 22 transition metals missed by 0.4 eV per atom on average, and a compound carries its elements' errors in proportion.", "The states at the Fermi level are averaged over about 0.1 eV.", "A label such as Ba1 counts that element's sites, in the structure's order.", "The formation energy is relative to bcc Ba, hcp Mg and fcc Ag.", "Our list of phases has no other structure of this formula, so none was compared."], "values": {"formation_energy_eV_per_atom": -0.16, "energy_above_hull_meV_per_atom": 42, "cohesive_energy_eV_per_atom": 2.42, "band_gap_eV": 0.0, "states_at_fermi_level_per_eV_per_atom": 0.91, "unenhanced_sommerfeld_coefficient_mJ_per_K2_per_mol_of_atoms": 2.15, "density_g_per_cm3": 4.95, "volume_Å3_per_atom": 36.49, "magnetic_order": "none", "dimensions_of_bonding": 3, "is_polar": false, "nearest_neighbours_Å": {"Ba–Ag": 3.51, "Ba–Mg": 3.79}, "neighbours": {"Ba1": "8 Ag at 3.56 Å and 6 Ba (2 at 4.03 and 4 at 4.11 Å)", "Ba2": "4 Ag at 3.51 Å, 4 Mg at 3.79 Å and 5 Ba (1 at 4.03 and 4 at 4.11 Å)", "Mg": "8 Ba at 3.79 Å", "Ag": "8 Ba (4 at 3.51 and 4 at 3.56 Å) [cube]"}, "lowest_mixture_of_other_formulas": [{"formula": "BaAg", "space_group": "Pnma", "share_of_atoms": 0.667, "formation_energy_eV_per_atom": -0.267, "structure_is_from": "the Materials Project"}, {"formula": "BaMg2", "space_group": "P6_3/mmc", "share_of_atoms": 0.25, "formation_energy_eV_per_atom": -0.097, "structure_is_from": "the Materials Project"}, {"formula": "Ba", "share_of_atoms": 0.083}], "energy_above_that_mixture_meV_per_atom": 42}, "structure": {"cell": {"a": 4.113, "c": 12.94}, "sites": [["Ba", "1a", 0, 0, 0], ["Ba", "2g", 0, 0, 0.3116], ["Mg", "1d", 0.5, 0.5, 0.5], ["Ag", "2h", 0.5, 0.5, 0.1591]], "relaxed_in": "r²SCAN", "before_relaxation": {"source": "a calculated one from the Alexandria database", "space_group": "P4/mmm", "cell": {"a": 4.15, "c": 12.948}, "sites": [["Ba", "1a", 0, 0, 0], ["Ba", "2g", 0, 0, 0.316], ["Mg", "1d", 0.5, 0.5, 0.5], ["Ag", "2h", 0.5, 0.5, 0.1622]]}}, "notes_on_the_results": {"notes": ["The relaxed crystal is itself among the listed phases, one from Alexandria.", "Weak moments appear on a coarse mesh of k-points, but not on the finest."]}, "run_times": {"relaxation_and_ground_state": ["The learned potential PET-MAD, first guess at the structure, which DFT may not use (6 atoms): 16 s on 4 vCPUs (AMD EPYC).", "r²SCAN single point, 5 runs (6 atoms): from 8 s (144 k-points, light settings) to 16 s (144 k-points, spin-polarised, light settings) on 4 vCPUs (AMD EPYC), summing to 66 s.", "r²SCAN relaxation, 3 runs (6 atoms, spin-polarised): from 23 s (392 k-points, 5 steps) to 32 s (243 k-points, 6 steps) on 16 vCPUs (AMD EPYC), summing to 85 s.", "r²SCAN single point with band energies (6 atoms, 196 k-points, bands at 123 k-points): 16 s on 4 vCPUs (AMD EPYC).", "Together these used 29 vCPU-minutes."]}}